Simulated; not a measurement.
{"formula": "KUI2Br8", "space_group": "P-1", "property": "refractive index and optical absorption", "method": {"name": "r²SCAN+rVV10 by independent particles, moved to HSE06's gap, without excitons, local fields, phonons or spin–orbit coupling", "program": "dft", "known_error": "We have no test on magnets, and in our tests on 54 other crystals with direct gaps over 1.2 eV, it missed the refractive index measured below the gap by 3% on average."}, "notes": ["Spin–orbit coupling, which is left out, splits a partly filled f shell, and may change the gap and this spectrum markedly.", "The onsets share the error of HSE06's gap. We have no test on such magnets, and in our tests on four magnetic dioxides of actinides HSE06 missed the measured gap by 0.3 eV on average.", "Coordinates of k are in the reciprocal axes of the conventional cell.", "The remaining notes are on the crystal's structure and ground state.", "A partly filled 5f shell has several states in r²SCAN, and a calculation can end in one that is up to 0.1 eV per atom above the lowest, with another gap and another ranking of the magnetic orders.", "The ground state's moments on uranium are the spins alone, without the orbital moments that spin–orbit coupling brings. The real moments on uranium, and their order, may be quite different, or they may vanish.", "r²SCAN puts the filled 5f levels of uranium too high and the empty ones too low, so the real gap may be much wider than r²SCAN's, as it was by 1.5 to 2 eV in our tests of three dioxides.", "With spin–orbit coupling a gap in r²SCAN+rVV10 is usually too narrow, so it needn't be nearer the real one than the gap without.", "r²SCAN+rVV10 can choose the wrong magnetic order, or give one to a crystal that really has none."], "caution": "The crystal's structure or ground state is in some doubt; see the notes after the results.", "values": {"refractive_index_at_long_wavelengths": 2.04, "electronic_permittivity": 4.16, "refractive_index_at_589_nm": 2.33, "refractive_index_at_589_nm_by_polarisation": {"at 34° from c": 1.97, "at 27° from a": 2.03, "at 39° from b": 2.88}, "birefringence_at_long_wavelengths": 0.584, "birefringence_at_589_nm": 0.909, "abbe_number": null, "onset_of_direct_absorption_at_1_per_μm_eV": 2.05, "onset_above_band_gap_eV": 0.04, "onset_of_direct_absorption_at_10_per_μm_eV": 3.03, "direct_absorption_at_589_nm_per_μm": 3.0, "efficiency_of_an_ideal_solar_cell_0.5_μm_thick_by_direct_absorption_percent": 20.7}, "structure": {"cell": {"a": 6.756, "b": 8.35, "c": 9.016, "alpha": 102.45, "beta": 88.68, "gamma": 105.29}, "sites": [["K", "1a", 0, 0, 0], ["U", "1b", 0, 0, 0.5], ["I", "2i", 0.4581, 0.519, 0.7618], ["Br", "2i", 0.0576, 0.7792, 0.6598], ["Br", "2i", 0.1051, 0.8038, 0.2519], ["Br", "2i", 0.3994, 0.1825, 0.5523], ["Br", "2i", 0.4941, 0.1929, 0.052]], "relaxed_in": "r²SCAN+rVV10", "starting_structure": "a calculated one from the Alexandria database"}, "ground_state": {"method": "r²SCAN+rVV10", "program": "dft", "energy_above_hull_meV_per_atom": 42, "magnetic_order": "ferromagnetic", "kind_of_order_is_decided_in_this_method": false}, "notes_on_the_results": {"notes": ["Every transition is moved up by 0.86 eV, which makes the least direct gap 2.04 eV, as in HSE06. The band gap in HSE06 is 2.01 eV, and without phonons nothing is absorbed between the two.", "The transition across r²SCAN+rVV10's least direct gap, at a point near k = (−0.49, 0.42, 0.22), is weak: its Kane energy 2|p|²/m is 0.05 eV, as a mean over polarisations. The first transition at that point whose mean Kane energy is 1 eV or more lies 2.06 eV higher.", "Some polarisation reaches 1 per μm at 2.04 eV, and at 2.22 eV all of them do, a spread of 0.17 eV. The first polarisation lies nearly perpendicular to the ac plane and the last at 46° from c, 66° apart.", "Up to 9 eV, the mean ε₂, smoothed by 0.1 eV, has 6 peaks, of which the lowest in energy and the most prominent are 1.3 at 2.4 eV, 5.2 at 4.1 eV, 3.8 at 5.4 eV and 2.5 at 7.0 eV.", "Light of 589 nm lies above the direct gap, so the index there is the real part of a complex one, which we haven't tested and which can change fast with the wavelength. The mean index doesn't rise from 656 nm to 486, where it is 2.23 and 2.20, so it has no Abbe number.", "Sunlight (AM1.5G) offers 14.4 mA/cm² above the band gap of 2.01 eV, of which a film 500 nm thick on a mirror, with no reflection at its front, absorbs 13.2. With only the radiative loss of a perfect absorber with that gap, a film's efficiency would be 20.7%.", "In a magnet one shift for all transitions is crude, and those within an ion's own shell, which colour many such crystals, are missing. Local fields would lower the index and the absorption most for light polarised perpendicular to its layers. In our tests on four layered semiconductors, that index less the one within the layers was 0.2 to 0.6 too high, so a large birefringence may be half the real one, and a small one many times too small or of the wrong sign. With uranium, spin–orbit coupling could lower the edge by anything from almost nothing to about 1.2 eV, and no value from this spectrum is corrected for that. If p, d or f levels of uranium and I form a band edge, spin–orbit coupling mixes them, which can brighten a weak or forbidden transition, though not one that parity forbids, and can shrink the spread between polarisations. r²SCAN+rVV10 misplaces the f levels of uranium, so the transitions from or to them are unreliable.", "The remaining notes are on the crystal's structure and ground state.", "The magnetic order is undecided, since the lowest states are too close to rank with confidence."]}, "run_times": {"this_property": ["HSE06 single point with band energies (12 atoms, 18 k-points, bands at 10 k-points, spin-polarised): 14 min on 16 vCPUs (Intel Xeon).", "PBEsol+U single point, 2 runs (12 atoms, 8 k-points, spin-polarised): 39 to 50 s each on 4 vCPUs (Intel Xeon).", "PBEsol+U search for the lowest filling of the orbitals (12 atoms, 8 k-points, spin-polarised, light settings): 5.0 min on 4 vCPUs (Intel Xeon).", "HSE06 single point with band energies, with its SCF unconverged, 2 runs (12 atoms, 18 k-points, bands at 10 k-points, spin-polarised): 2.1 to 5.5 min each on 16 vCPUs (Intel Xeon).", "r²SCAN+rVV10 single point with independent-particle optics, 2 runs (12 atoms, 80 k-points, spin-polarised): 2.8 min (1 k-point for the optics, 34 empty bands) and 14 min (92 empty bands, k·p interpolation between the k-points) on 16 vCPUs (Intel Xeon).", "Together these used 11 vCPU-hours."]}}